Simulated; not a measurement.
{"formula": "TlVF2", "space_group": "R-3m", "property": "relaxed structure and formation energy", "method": {"name": "r²SCAN+U+rVV10 (U = 1 eV on V)", "program": "dft", "known_error": "On oxides and halides with a U in our tests, it missed measured formation enthalpies by 0.03 eV per atom and volumes by 2% on average; but in 131 F-rich crystals, r²SCAN+rVV10, mostly without a U, made every volume smaller than the measured one, by 6% on average. Its competing phases and elements may have used any of our builds. Put on one zero, their energies agreed within 0.13 meV per atom in nine of ten, but about one magnetic run in fifty ended in another state."}, "notes": ["A learned potential took the relaxation's first steps, and DFT finished it. No distortion of lower symmetry was looked for, except any that an order of spins or orbitals brings, so the crystal may be unstable against one.", "The values with spin–orbit coupling rest on a further run, with no atom moved and the spins started along c. All the others leave it out.", "The hull is built from a list of measured and predicted phases of these elements, in the same method. Most of those were relaxed by a learned potential and then loosely by DFT, which in a few left the potential's cell as it was.", "The energies of the metals with a U, and of O₂, F₂ and Cl₂, each have a shift that is fitted to measured formation enthalpies.", "In our tests on fluorides of Cr and Co, the method favoured the metal's higher valence by about 0.2 eV per metal atom, which bears on the energy above the hull.", "The states at the Fermi level are averaged over about 0.1 eV.", "The formation energy is relative to hcp Tl, V's fitted energy and F₂'s fitted energy.", "Our list of phases has no other structure of this formula, so none was compared.", "r²SCAN+U+rVV10 can choose the wrong magnetic order, or give one to a crystal that really has none."], "caution": "Some of these results are doubtful; see the notes after them.", "values": {"formation_energy_eV_per_atom": -2.051, "energy_above_hull_meV_per_atom": 195, "band_gap_eV": 0.0, "states_at_fermi_level_per_eV_per_atom": 0.2, "unenhanced_sommerfeld_coefficient_mJ_per_K2_per_mol_of_atoms": 0.47, "density_g_per_cm3": 6.54, "volume_Å3_per_atom": 18.61, "magnetic_order": "antiferromagnetic", "kind_of_order_is_decided_in_this_method": false, "net_moment_μB_per_formula_unit": 0.0, "formation_energy_with_spin_orbit_eV_per_atom": -2.047, "band_gap_with_spin_orbit_eV": 0.0, "states_at_fermi_level_with_spin_orbit_per_eV_per_atom": 0.19, "dimensions_of_bonding": 3, "is_polar": false, "nearest_neighbours_Å": {"V–F": 2.1, "Tl–F": 3.11}, "neighbours": {"Tl": "2 F at 3.11 Å and 6 Tl at 3.26 Å", "V": "6 F at 2.10 Å [VF₆ octahedron, angles 78 to 102°]", "F": "3 V at 2.10 Å and 1 Tl at 3.11 Å"}, "shortest_distances_of_other_pairs_Å": {"V–V": 3.26}, "lowest_mixture_of_other_formulas": [{"formula": "VF2", "space_group": "P4_2/mnm", "share_of_atoms": 0.75, "formation_energy_eV_per_atom": -2.994, "structure_is_from": "the Materials Project"}, {"formula": "Tl", "share_of_atoms": 0.25}], "energy_above_that_mixture_meV_per_atom": 195}, "structure": {"cell": {"a": 3.263, "c": 24.228}, "sites": [["Tl", "3a", 0, 0, 0], ["V", "3b", 0, 0, 0.5], ["F", "6c", 0, 0, 0.1282]], "relaxed_in": "r²SCAN+U+rVV10 (U = 1 eV on V)", "before_relaxation": {"source": "a calculated one from the Alexandria database", "space_group": "R-3m", "cell": {"a": 3.358, "c": 26.36}, "sites": [["Tl", "3a", 0, 0, 0], ["V", "3b", 0, 0, 0.5], ["F", "6c", 0, 0, 0.1313]]}}, "notes_on_the_results": {"notes": ["Through its 6 F, V shares edges with 6 V. That count leaves out Tl.", "The crystal's strongest bonds, judged by their lengths, formed layers before its relaxation, and now form a three-dimensional network. A bond that joins them, Tl–F, has shortened from 3.46 to 3.11 Å.", "The magnetic order is undecided, since the lowest states are too close to rank with confidence.", "In its magnetic order, a distortion strains the crystal by up to 0.7% and shifts atoms by up to 0.01 Å, which is averaged out in the structure that is given.", "Occupations of the d shells' natural orbitals, out of 1 for each spin, with U = 1 eV on V: V, majority 1.00 × 2, 0.98, 0.11 × 2 and minority 0.09 × 2, 0.03 × 3.", "The electrons with a U may settle in several states, and this is the lowest that a search found in this cell.", "The crystal comes out as a metal with its U, which suits insulators: a U favours moments, and an order of charges or orbitals that would open a gap can be missed."]}, "run_times": {"relaxation_and_ground_state": ["The learned potential PET-OMat, first guess at the structure, which DFT may not use (4 atoms): 12 s on 4 vCPUs (AMD EPYC).", "r²SCAN+U+rVV10 single point, 13 runs: from 4 s (4 atoms, 392 k-points, spin-polarised, light settings) to 13 s (8 atoms, 200 k-points, spin-polarised, light settings) on 4 vCPUs, summing to 87 s.", "r²SCAN+U+rVV10 single point, 8 runs (spin-polarised, light settings): from 8 s (8 atoms, 200 k-points) to 44 s (16 atoms, 400 k-points) on 16 vCPUs (Intel Xeon), summing to 2.4 min.", "r²SCAN+U+rVV10 search for the lowest filling of the orbitals, 2 runs (spin-polarised, light settings): 10 s (8 atoms, 18 k-points) and 12 s (4 atoms, 49 k-points) on 4 vCPUs.", "r²SCAN+U+rVV10 relaxation, 5 runs (spin-polarised): from 13 s (4 atoms, 675 k-points, 6 steps) to 4.8 min (8 atoms, 1,600 k-points, 12 steps) on 16 vCPUs (Intel Xeon), summing to 6.4 min.", "r²SCAN+U+rVV10 single point with band energies (8 atoms, 1,600 k-points, bands at 376 k-points, spin-polarised): 39 s on 16 vCPUs (Intel Xeon).", "r²SCAN+U+rVV10 single point with density of states (8 atoms, 120 k-points, 960-point k-mesh for the density of states, spin-polarised): 9 s on 16 vCPUs (Intel Xeon).", "r²SCAN+U+rVV10+SOC single point with density of states (8 atoms, 120 k-points, 960-point k-mesh for the density of states): 47 s on 16 vCPUs (Intel Xeon).", "Together these used 2.9 vCPU-hours."]}}